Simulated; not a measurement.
{"formula": "In3I2Cl", "space_group": "I4/mmm", "property": "spin–orbit splittings at the band edges", "method": {"name": "r²SCAN with spin–orbit coupling", "program": "dft", "known_error": "In our tests on 11 semiconductors with no atom heavier than tellurium, r²SCAN's split-off energies were typically 5% under the measured ones (in Carrier and Wei, arXiv:cond-mat/0403409), while its gaps are usually too narrow, and its spin splittings have had only one test against measurement (Sakano et al., arXiv:1205.3005)."}, "notes": ["The bands, and so the gap, were made self-consistent with spin–orbit coupling, with no atom moved.", "The crystal has an inversion, which with time reversal keeps every level twofold, so no band's spins are split.", "Coordinates of k are in the reciprocal axes of the conventional cell."], "caution": "The crystal's structure or ground state is in some doubt; see the notes after the results.", "structure": {"cell": {"a": 4.755, "c": 20.009}, "sites": [["In", "2a", 0, 0, 0], ["In", "4e", 0, 0, 0.3445], ["I", "4e", 0, 0, 0.1726], ["Cl", "2b", 0, 0, 0.5]], "relaxed_in": "r²SCAN+rVV10", "starting_structure": "a calculated one from the Alexandria database"}, "values": {"r²SCAN_gap_without_the_coupling_eV": 1.05, "r²SCAN_gap_with_the_coupling_eV": 1.0, "valence_top_at": "zone-boundary point k = (0.5, 0, 0.5)", "conduction_bottom_at": "zone-boundary point k = (0.5, 0, 0.5)", "valence_spin_splitting_meV": 0, "valence_spin_splitting_coefficient_α_eV_Å": 0, "conduction_spin_splitting_meV": 0, "conduction_spin_splitting_coefficient_α_eV_Å": 0}, "ground_state": {"method": "r²SCAN+rVV10", "program": "dft", "energy_above_hull_meV_per_atom": 97, "magnetic_order": "none"}, "notes_on_the_results": {"notes": ["Without the coupling, neither edge is a threefold level that lies clear of the other bands, so no split-off energy is given.", "The remaining notes are on the crystal's structure and ground state.", "At its size, the gap in r²SCAN+rVV10 is typically 20 to 40% too narrow, by our tests, and can be under half the real one."]}, "run_times": {"this_property": ["r²SCAN single point, 2 runs (6 atoms): 8 s (75 k-points) and 14 s (243 k-points) on 4 vCPUs (Intel Xeon).", "r²SCAN single point with band energies, 2 runs (6 atoms, 75 k-points): 9 s (bands at 18 k-points) and 14 s (bands at 50 k-points) on 4 vCPUs (Intel Xeon).", "r²SCAN+SOC single point with band energies (6 atoms, 75 k-points, with a search for the band edges over many further k-points): 9 s on 16 vCPUs (AMD EPYC).", "Together these used 5.4 vCPU-minutes."]}}